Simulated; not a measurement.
{"formula": "Sb2Se3", "space_group": "Pnma", "property": "sound speeds, the Debye temperature, and rough estimates of the thermal conductivity", "method": {"name": "Christoffel's equation for sound, starting from the crystal as relaxed in PBEsol", "program": "dft", "run_in": "PBEsol", "by_quantity": ["Debye temperature, longitudinal speed of sound, transverse speed of sound: PBEsol, from the elastic constants"], "in_general": "The elastic constants, from strained cells in the ground state's own method, give the speeds and the Debye temperature. Cahill's model gives the conductivity of a glass, and Slack's formula a rough one for the crystal, with no scattering calculated and the anharmonicity guessed from Poisson's ratio. In our test on 51 measured crystals, with r²SCAN's elastic constants, Slack's was typically off by a factor of 2.6, either way. The ground state's own program gives the stresses. Our own scripts fit the elastic constants to them, and apply the published formulas.", "caveats": ["PBEsol has no long-range dispersion forces, so any speed that rests on contacts between neutral layers, chains or molecules is unsure."]}, "notes": ["PBEsol has no long-range dispersion forces, so any speed that rests on contacts between neutral layers, chains or molecules is unsure."], "values": {"longitudinal_sound_speed_of_a_polycrystal_in_km/s": 2.79, "shear_sound_speed_of_a_polycrystal_in_km/s": 1.52, "Debye_mean_of_the_sound_speeds_in_km/s": 1.64, "highest_sound_speed_in_any_direction_in_km/s": 3.66, "lowest_sound_speed_in_any_direction_in_km/s": 0.9, "acoustic_impedance_of_a_polycrystal_in_MRayl": 16.7, "Debye_temperature_from_the_elastic_constants_in_K": 163, "least_lattice_thermal_conductivity_at_300_K_by_Cahill's_model_in_W/(m_K)": 0.36, "lattice_thermal_conductivity_at_300_K_by_Slack's_formula_in_W/(m_K)": 0.6}, "structure": {"cell": {"a": 11.801, "b": 3.979, "c": 11.321}, "sites": [["Sb", "4c", 0.0238, 0.25, 0.1709], ["Sb", "4c", 0.3506, 0.25, 0.9621], ["Se", "4c", 0.0534, 0.25, 0.6326], ["Se", "4c", 0.2143, 0.25, 0.3039], ["Se", "4c", 0.3707, 0.25, 0.5521]], "relaxed_in": "PBEsol", "starting_structure": "a measured one from the Crystallography Open Database"}, "notes_on_the_results": {"notes": ["Sound, from the elastic constants by the DFT code's PBEsol: in a polycrystal 2.79 km/s lengthwise and 1.52 in shear, from a bulk modulus of 28.0 GPa, a shear modulus of 13.9 GPa and a density of 6.00 g/cm³. Its acoustic impedance is 16.7 MRayl.", "The three waves' speeds in km/s are 2.18, 1.74 and 0.90 along a; 3.66, 2.00 and 0.90 along b; 3.05, 2.00 and 1.74 along c. Over all directions they range from 0.90 to 3.66.", "Debye temperature: 163 K, from a mean speed of 1.64 km/s, which is over the single crystal's directions and weights the slowest waves most.", "Cahill's model gives 0.36 W/(m K) at 300 K for the conductivity that its lattice would have as a glass, which is roughly the least that it could have.", "Slack's formula gives 0.62 W/(m K) at 300 K, for 20 atoms in the primitive cell and a Grüneisen parameter of 1.70, which is only guessed from Poisson's ratio, 0.29. No scattering of phonons was calculated."]}, "run_times": {"this_calculation": ["PBEsol relaxation in a fixed cell for the elastic constants, 7 runs (20 atoms, 108 k-points): from 50 s (4 steps) to 5.2 min (8 steps) on 16 vCPUs (Intel Xeon), summing to 21 min.", "PBEsol single point for the elastic constants (20 atoms, 108 k-points): 45 s on 4 vCPUs (Intel Xeon).", "Together these used 5.7 vCPU-hours."]}}